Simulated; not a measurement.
{"formula": "Ra2Rh3O8", "space_group": "P-1", "property": "refractive index and optical absorption", "method": {"name": "r²SCAN by independent particles, moved to HSE06's gap, without excitons, local fields, phonons or spin–orbit coupling", "program": "dft", "known_error": "We have no test on magnets, and in our tests on 54 other crystals with direct gaps over 1.2 eV, it missed the refractive index measured below the gap by 3% on average."}, "notes": ["Spin–orbit coupling, which is left out, may change the gap and this spectrum.", "The onsets share the error of HSE06's gap. In our one test on a magnet of a 4d or 5d metal HSE06's gap was about 2 eV wider than the measured one, and in 44 magnetic insulators of 3d metals it missed by 0.7 eV on average.", "The remaining notes are on the crystal's structure and ground state.", "Nearly all the compounds of Ra from which the hull is built are copies of like elements' compounds, so a missing competing phase is likelier than usual.", "The magnetic orders were compared without spin–orbit coupling, which is strong on Rh, and can change which is lowest.", "r²SCAN can choose the wrong magnetic order, or give one to a crystal that really has none."], "caution": "Some of these results are doubtful; see the notes after them.", "values": {"refractive_index_at_long_wavelengths": 2.84, "electronic_permittivity": 8.08, "refractive_index_at_589_nm": 2.49, "refractive_index_at_589_nm_by_polarisation": {"at 34° from b": 2.26, "at 10° from c": 1.95, "at 27° from a": 3.45}, "birefringence_at_long_wavelengths": 0.728, "birefringence_at_589_nm": 1.499, "abbe_number": null, "onset_of_direct_absorption_at_1_per_μm_eV": 1.62, "onset_above_band_gap_eV": 0.11, "onset_of_direct_absorption_at_10_per_μm_eV": 1.63, "direct_absorption_at_589_nm_per_μm": 44, "efficiency_of_an_ideal_solar_cell_0.5_μm_thick_by_direct_absorption_percent": 27.5}, "structure": {"cell": {"a": 5.396, "b": 6.32, "c": 6.848, "alpha": 115.08, "beta": 107.53, "gamma": 90.51}, "sites": [["Ra", "2i", 0.1791, 0.7136, 0.4368], ["Rh", "1a", 0, 0, 0], ["Rh", "2i", 0.4964, 0.2528, 0.998], ["O", "2i", 0.1164, 0.701, 0.8384], ["O", "2i", 0.1276, 0.1222, 0.8182], ["O", "2i", 0.401, 0.0782, 0.1738], ["O", "2i", 0.4841, 0.5799, 0.1922]], "relaxed_in": "r²SCAN", "starting_structure": "a guess, made by putting other elements into another crystal's structure, with its cell estimated from like compounds, by learned potentials and a fit to DFT's volumes"}, "ground_state": {"method": "r²SCAN", "program": "dft", "energy_above_hull_meV_per_atom": 71, "magnetic_order": "antiferromagnetic"}, "notes_on_the_results": {"notes": ["Every transition is moved up by 1.20 eV, which makes the least direct gap 1.62 eV, as in HSE06. The band gap in HSE06 is 1.51 eV, and without phonons nothing is absorbed between the two.", "The transition across r²SCAN's least direct gap is weak: its Kane energy 2|p|²/m is 0.05 eV, as a mean over polarisations. No transition at that point up to 3.0 eV higher has a mean Kane energy of 1 eV. But absorption is strong just above that gap, so the transition across the least direct gap doesn't describe the edge.", "The polarisations' onsets lie close together: their spread, from where one reaches 1 per μm to where all do, is 0.02 eV.", "Up to 9 eV, the mean ε₂, smoothed by 0.1 eV, has peaks of 12 at 1.9 eV, 3.9 at 4.0 eV and 6.0 at 6.8 eV.", "Light of 589 nm lies above the direct gap, so the index there is the real part of a complex one, which we haven't tested and which can change fast with the wavelength. The mean index doesn't rise from 656 nm to 486, where it is 3.42 and 1.85, so it has no Abbe number.", "Sunlight (AM1.5G) offers 28.7 mA/cm² above the band gap of 1.51 eV, of which a film 500 nm thick on a mirror, with no reflection at its front, absorbs 24.8 by direct transitions. With only the radiative loss of a perfect absorber with that gap, a film's efficiency would be 27.5%. That is as uncertain as the absorption near the edge.", "The shift exceeds the gap that it corrects, so the strength of the absorption near the edge is uncertain. Where that absorption is strong, the index is uncertain too, even at long wavelengths. In a magnet one shift for all transitions is crude, and those within an ion's own shell, which colour many such crystals, are missing.", "HSE06 can hold up moments and open a false gap in a compound of a 4d or 5d metal that is really a metal, as many ruthenates and molybdates are.", "The remaining notes are on the crystal's structure and ground state.", "The crystal's relaxation began in space group C2/m with 13 atoms in the primitive cell, and didn't keep that symmetry.", "Against the structure on which the magnetic orders were first compared, the lowest one's relaxation strains the crystal by up to 2.3% and shifts atoms by up to 0.10 Å.", "Without a U, the gap in r²SCAN of a compound with moments on an open d shell can be several times too narrow."]}, "run_times": {"this_property": ["HSE06 single point with band energies (26 atoms, 12 k-points, bands at 3 k-points, spin-polarised): 66 s on 32 vCPUs (Intel Xeon).", "r²SCAN single point with independent-particle optics, 2 runs (26 atoms, 120 k-points, spin-polarised): 1.9 min (1 k-point for the optics, 81 empty bands) and 86 min (133 empty bands, k·p interpolation between the k-points) on 16 vCPUs (Intel Xeon).", "Together these used 24 vCPU-hours."]}}